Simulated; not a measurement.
{"formula": "CaVO3", "space_group": "P-1", "property": "surface energy and band edges", "of": {"face": "(0 1 0)", "termination": "O, with Ca at 0.30 Å beneath it as cut"}, "method": {"name": "r²SCAN+U (U = 1 eV on V) on a slab, with HSE06 for the band edges that are marked so", "program": "dft", "known_error": "Magnets with a gap are untested, and on ten faces of other crystals ionisation energies were on average 0.8 eV too low in r²SCAN and 0.4 eV off in HSE06, and up to 1.7 and 1.1 too low. No slab in those tests had a U."}, "notes": ["The slab was started in the crystal's magnetic order, and no other was tried at the face.", "The band edges are the crystal's own, and leave out the face's states in the gap.", "The moments are sizes, for each element's outermost atoms, however deep those lie. Each is within a sphere whose radius is about 0.4 of its atom's shortest bond, so a change in that bond at the face changes the value by that alone.", "The cut breaks 14.7 Ca–O (2.27 to 2.49 Å) and 7.4 V–O (1.98 Å) bonds per nm², for the two new faces together.", "The slab is bare and stoichiometric. A learned potential (PET-OMat) chose its cut and starting positions, from which r²SCAN+U relaxed it, with its middle held. A reconstruction may have been missed.", "The remaining notes are on the crystal's structure and ground state.", "r²SCAN+U can choose the wrong magnetic order, or give one to a crystal that really has none.", "A U can give moments to a compound with one d electron that really has none, as it does the metal SrVO₃, and VO₂, whose ions really pair."], "caution": "Some of these results are doubtful; see the notes after them.", "values": {"surface_energy_J_per_m2": 0.98, "ionisation_energy_eV": 2.77, "electron_affinity_eV": 1.46, "ionisation_energy_hse06_eV": 3.77, "electron_affinity_hse06_eV": 0.89, "gap_at_face_eV": 1.13, "empty_surface_states_below_conduction_bottom_eV": 0.18, "tensile_surface_stress_averaged_over_directions_N_per_m": 1.3, "outer_atoms_move_out_from_slab_middle_A": {"O": 0.02}, "moment_within_spheres_of_topmost_atoms_μB": {"V": 0.71}, "their_moment_within_spheres_in_the_crystal_μB": {"V": 0.78}}, "structure": {"cell": {"a": 5.181, "b": 5.254, "c": 5.745, "alpha": 62.97, "beta": 65.97, "gamma": 61.8}, "sites": [["Ca", "2i", 0.1436, 0.1322, 0.0939], ["V", "2i", 0.3544, 0.3322, 0.4599], ["O", "2i", 0.0826, 0.4678, 0.2763], ["O", "2i", 0.3088, 0.9367, 0.7155], ["O", "2i", 0.4925, 0.6859, 0.274]], "relaxed_in": "r²SCAN+U (U = 1 eV on V)", "starting_structure": "a calculated one from the Alexandria database", "slab": {"atoms": 50, "thickness_A": 21.9, "surface_cell": {"a": 5.18, "b": 5.74, "gamma": 114.0}}}, "ground_state": {"method": "r²SCAN+U", "program": "dft", "energy_above_hull_meV_per_atom": 65, "magnetic_order": "ferromagnetic", "kind_of_order_is_decided_in_this_method": false}, "notes_on_the_results": {"notes": ["In HSE06 the crystal and the slab may have their open shells in different states, so its band edges are less sure.", "In the slab's middle, the orbitals that have a U started from the crystal's own filling. Near its faces they went on from a thinner slab's, which had started from that too. The free atoms were slightly shaken. Some or all of the outer V ions ended in another filling than the crystal's. The outer ions' other fillings weren't searched, and one may lie lower.", "Another cut of this face gives 0.89 J/m².", "The remaining notes are on the crystal's structure and ground state.", "The crystal lies 65 meV per atom above another structure of this formula, one from the Materials Project in space group P2_1/c.", "The magnetic order is undecided, since the lowest states are too close to rank with confidence.", "The gap depends on the order: in r²SCAN+U and on the same k-points, another state, with opposed spins and no net moment, has a gap that is 0.12 eV wider."]}, "run_times": {"this_property": ["The learned potential PET-OMat, first guess at the structure, which DFT may not use (10 atoms): 7 s on 4 vCPUs (AMD EPYC).", "The learned potential PET-OMat, screening and relaxations of candidate slabs, 3 runs (at most 96 atoms): from 65 s (1 face) to 7.5 min (14 faces) on 16 vCPUs, summing to 11 min.", "r²SCAN+U relaxation in a fixed cell, 11 runs (spin-polarised): from 17 s (10 atoms, 80 k-points, 6 steps) to 2.0 min (50 atoms, 12 k-points, cell with vacuum, 9 steps) on 16 vCPUs (AMD EPYC), summing to 11 min.", "r²SCAN+U single point, 3 runs (10 atoms, spin-polarised): from 12 s (80 k-points) to 15 s (112 k-points) on 4 vCPUs (AMD EPYC), summing to 41 s.", "r²SCAN+U single point, 12 runs (spin-polarised, cell with vacuum): from 17 s (30 atoms, 9 k-points) to 48 s (50 atoms, 16 k-points) on 16 vCPUs (AMD EPYC), summing to 6.0 min.", "r²SCAN+U single point with band energies, 4 runs (50 atoms, 16 k-points, bands at 38 k-points, spin-polarised, cell with vacuum): 2.2 to 3.0 min each on 16 vCPUs (AMD EPYC), summing to 9.9 min.", "r²SCAN+U single point with band energies (10 atoms, 4×4×4 k-mesh, bands at 1 k-point, spin-polarised): 12 s on 4 vCPUs (AMD EPYC).", "HSE06 single point with band energies (10 atoms, 4×4×4 k-mesh, bands at 3 k-points, spin-polarised): 39 s on 16 vCPUs (AMD EPYC).", "HSE06 single point, 4 runs (30 atoms, 9 k-points, spin-polarised, cell with vacuum): 11 to 18 min each on 16 vCPUs, summing to 57 min.", "Together these used 26 vCPU-hours.", "These runs were for 4 cuts of its faces together."]}}